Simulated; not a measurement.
{"material": "amorphous Ti₀.₈Ba₀.₂O₁.₈ on GaN", "family": "amorphous insulators on GaN and silicon carbide", "design": {"channel": "GaN", "host": "Ti", "guest": "Ba", "share": 0.2, "nitrogen": 0}, "what": "one periodic stack of amorphous Ti₀.₈Ba₀.₂O₁.₈ and GaN(0001), with two interfaces", "formula": "Ba8Ga120Ti32H18N120O81", "method": "Quenched from the melt with the learned potential PET-MAD, and partly relaxed in r²SCAN with the channel's inner planes held. The barriers use this stack's line-up, HSE06 edges for the channel, and dielectric-dependent PBE0 edges for the vibrating glass. The channel is two mirrored halves, whose backs are capped with hydrogen and face each other across a gap.", "check_against_measurements": {"summary": "Barriers for holes were compared with 18 photoemission values from three groups, mostly of simple oxides on GaN. A change of insulator within one group's values was 0.63 eV off, against 1.03 eV for predicting no change, but among the metal oxides alone it was hardly better than predicting no change. Barriers for electrons failed the same check (1.6 eV off, no better than no change), and oxynitrides, the interface's own dipole and the other properties are unchecked.", "properties": {"barrier for holes": {"bar": "missed, with an error in a change of 0.63 eV, where 0.5 was allowed and predicting no change gives 1.03", "least_change_taken_as_resolved": "0.65 eV"}}, "failed": {"barrier for electrons": "an error in a change of 1.63 eV, against a bar of 0.50 and 1.60 for predicting no change"}}, "known_limit": "Against 12 measured cases on GaN and SiC, ten of this method's conduction edges were within about 0.8 eV, as often high as low. MgO's was about 3 eV too low, and that of an oxide of Al and Ti 1.5 eV too high. So a change in the barrier for electrons between insulators was no better than predicting none.", "caveats": ["By our own rule, a cell is partly crystallised if its cations' strongest Bragg peak is over half a perfect crystal's. Glassy ones have 0.15 to 0.4 of it, and some lie between.", "The hybrid's gaps of these glasses can miss those of real films by about 2 eV either way. Silica's is 9.9 eV against a measured 8.9 (Afanas'ev and Stesmans, 2000), and MgO's barriers on GaN are 2.3 eV for holes and 0.1 for electrons, against a measured 1.2 and 2.8 (Supardan and colleagues, 2019)."], "against_photoemission": "This very pair wasn't compared. In the check's TiO₂ on GaN, the insulator's conduction edge over the channel's valence edge is 0.53 eV above one group's measured value, and the barrier for holes is 0.34 eV above one group's measured value. This design may miss by another amount.", "quench_ps": 14.1, "partly_crystallised": false, "strongest_bragg_peak_of_the_cations": 0.256, "barriers_ev": {"electrons": 1.21, "holes": 0.67}, "r2scan_gap_at_one_k_point_ev": 2.274, "largest_force_left_ev_angstrom": 0.11, "structure_from_learned_potential": {"lattice_angstrom": [[9.567, 5.524, 0.0], [-9.567, 5.524, 0.0], [0.0, 0.0, 46.883]], "sites_fractional": [["Ga", 0.0059, 0.5093, 0.5967], ["Ga", 0.1691, 0.8404, 0.5962], ["Ga", 0.0043, 0.0079, 0.5978], ["Ga", 0.1679, 0.3381, 0.5975], ["Ga", 0.3346, 0.6716, 0.598], ["Ga", 0.3344, 0.1708, 0.5963], ["Ga", 0.4965, 0.4977, 0.6008], ["Ga", 0.6677, 0.8381, 0.5982], ["Ga", 0.5032, 0.0072, 0.5981], ["Ga", 0.6696, 0.3381, 0.5985], ["Ga", 0.8346, 0.6779, 0.5952], ["Ga", 0.8396, 0.1713, 0.6006], ["N", 0.1707, 0.6734, 0.5836], ["N", 0.3373, 0.0053, 0.5834], ["N", 0.1686, 0.1721, 0.5838], ["N", 0.335, 0.5051, 0.5853], ["N", 0.5017, 0.8387, 0.5855], ["N", 0.5039, 0.3374, 0.5847], ["N", 0.661, 0.6669, 0.5851], ["N", 0.8346, 0.0043, 0.5847], ["N", 0.6733, 0.1726, 0.5858], ["N", 0.8362, 0.5078, 0.5847], ["N", 0.0034, 0.8417, 0.5836], ["N", 0.0004, 0.3397, 0.5849], ["Ga", 0.1674, 0.6673, 0.5424], ["Ga", 0.3343, 0.0008, 0.5424], ["Ga", 0.1666, 0.167, 0.5425], ["Ga", 0.3339, 0.5005, 0.5434], ["Ga", 0.5003, 0.8341, 0.5433], ["Ga", 0.5009, 0.3345, 0.5431], ["Ga", 0.6645, 0.666, 0.5432], ["Ga", 0.8335, 0.0008, 0.5432], ["Ga", 0.6682, 0.1676, 0.5436], ["Ga", 0.8336, 0.5005, 0.5428], ["Ga", 0.0008, 0.8349, 0.5422], ["Ga", 0.9995, 0.3334, 0.5432], ["N", 0.0, 0.5, 0.5294], ["N", 0.1667, 0.8333, 0.5294], ["N", 0.0, 0.0, 0.5294], ["N", 0.1667, 0.3333, 0.5294], ["N", 0.3333, 0.6667, 0.5294], ["N", 0.3333, 0.1667, 0.5294], ["N", 0.5, 0.5, 0.5294], ["N", 0.6667, 0.8333, 0.5294], ["N", 0.5, 0.0, 0.5294], ["N", 0.6667, 0.3333, 0.5294], ["N", 0.8333, 0.6667, 0.5294], ["N", 0.8333, 0.1667, 0.5294], ["Ga", 0.0, 0.5, 0.4877], ["Ga", 0.1667, 0.8333, 0.4877], ["Ga", 0.0, 0.0, 0.4877], ["Ga", 0.1667, 0.3333, 0.4877], ["Ga", 0.3333, 0.6667, 0.4877], ["Ga", 0.3333, 0.1667, 0.4877], ["Ga", 0.5, 0.5, 0.4877], ["Ga", 0.6667, 0.8333, 0.4877], ["Ga", 0.5, 0.0, 0.4877], ["Ga", 0.6667, 0.3333, 0.4877], ["Ga", 0.8333, 0.6667, 0.4877], ["Ga", 0.8333, 0.1667, 0.4877], ["N", 0.1667, 0.6667, 0.474], ["N", 0.3333, 1.0, 0.474], ["N", 0.1667, 0.1667, 0.474], ["N", 0.3333, 0.5, 0.474], ["N", 0.5, 0.8333, 0.474], ["N", 0.5, 0.3333, 0.474], ["N", 0.6667, 0.6667, 0.474], ["N", 0.8333, 1.0, 0.474], ["N", 0.6667, 0.1667, 0.474], ["N", 0.8333, 0.5, 0.474], ["N", 0.0, 0.8333, 0.474], ["N", 1.0, 0.3333, 0.474], ["Ga", 0.1667, 0.6667, 0.4323], ["Ga", 0.3333, 1.0, 0.4323], ["Ga", 0.1667, 0.1667, 0.4323], ["Ga", 0.3333, 0.5, 0.4323], ["Ga", 0.5, 0.8333, 0.4323], ["Ga", 0.5, 0.3333, 0.4323], ["Ga", 0.6667, 0.6667, 0.4323], ["Ga", 0.8333, 1.0, 0.4323], ["Ga", 0.6667, 0.1667, 0.4323], ["Ga", 0.8333, 0.5, 0.4323], ["Ga", 0.0, 0.8333, 0.4323], ["Ga", 1.0, 0.3333, 0.4323], ["N", 0.0, 0.5, 0.4186], ["N", 0.1667, 0.8333, 0.4186], ["N", 0.0, 0.0, 0.4186], ["N", 0.1667, 0.3333, 0.4186], ["N", 0.3333, 0.6667, 0.4186], ["N", 0.3333, 0.1667, 0.4186], ["N", 0.5, 0.5, 0.4186], ["N", 0.6667, 0.8333, 0.4186], ["N", 0.5, 0.0, 0.4186], ["N", 0.6667, 0.3333, 0.4186], ["N", 0.8333, 0.6667, 0.4186], ["N", 0.8333, 0.1667, 0.4186], ["Ga", 0.0, 0.5, 0.3769], ["Ga", 0.1667, 0.8333, 0.3769], ["Ga", 0.0, 0.0, 0.3769], ["Ga", 0.1667, 0.3333, 0.3769], ["Ga", 0.3333, 0.6667, 0.3769], ["Ga", 0.3333, 0.1667, 0.3769], ["Ga", 0.5, 0.5, 0.3769], ["Ga", 0.6667, 0.8333, 0.3769], ["Ga", 0.5, 0.0, 0.3769], ["Ga", 0.6667, 0.3333, 0.3769], ["Ga", 0.8333, 0.6667, 0.3769], ["Ga", 0.8333, 0.1667, 0.3769], ["N", 0.1667, 0.6667, 0.3632], ["N", 0.3333, 1.0, 0.3632], ["N", 0.1667, 0.1667, 0.3632], ["N", 0.3333, 0.5, 0.3632], ["N", 0.5, 0.8333, 0.3632], ["N", 0.5, 0.3333, 0.3632], ["N", 0.6667, 0.6667, 0.3632], ["N", 0.8333, 1.0, 0.3632], ["N", 0.6667, 0.1667, 0.3632], ["N", 0.8333, 0.5, 0.3632], ["N", 0.0, 0.8333, 0.3632], ["N", 1.0, 0.3333, 0.3632], ["H", 0.3333, 1.0, 0.3415], ["H", 0.1667, 0.1667, 0.3415], ["H", 0.3333, 0.5, 0.3415], ["H", 0.5, 0.8333, 0.3415], ["H", 0.6667, 0.6667, 0.3415], ["H", 0.6667, 0.1667, 0.3415], ["H", 0.8333, 0.5, 0.3415], ["H", 0.0, 0.8333, 0.3415], ["H", 1.0, 0.3333, 0.3415], ["Ga", 0.0014, 0.4996, 0.001], ["Ga", 0.1664, 0.833, 0.0009], ["Ga", 0.0002, 0.9972, 0.0001], ["Ga", 0.1691, 0.3357, 0.999], ["Ga", 0.3345, 0.6692, 0.0016], ["Ga", 0.3343, 0.166, 0.0004], ["Ga", 0.499, 0.4985, 0.9987], ["Ga", 0.6685, 0.8326, 0.0016], ["Ga", 0.5011, 0.003, 0.001], ["Ga", 0.6643, 0.3308, 0.0], ["Ga", 0.8313, 0.6645, 0.9995], ["Ga", 0.831, 0.1643, 0.9995], ["N", 0.1662, 0.6673, 0.0148], ["N", 0.3331, 0.0003, 0.0145], ["N", 0.1662, 0.1672, 0.0128], ["N", 0.3349, 0.5014, 0.0136], ["N", 0.5027, 0.8358, 0.0141], ["N", 0.4992, 0.3334, 0.014], ["N", 0.6644, 0.6639, 0.0137], ["N", 0.8359, 0.0002, 0.014], ["N", 0.6677, 0.168, 0.0143], ["N", 0.8324, 0.4981, 0.0128], ["N", 0.9979, 0.8293, 0.0139], ["N", 0.9996, 0.3296, 0.0131], ["Ga", 0.1666, 0.667, 0.0558], ["Ga", 0.3334, 0.0002, 0.0557], ["Ga", 0.1667, 0.1669, 0.0549], ["Ga", 0.3339, 0.4999, 0.0552], ["Ga", 0.5005, 0.8339, 0.0556], ["Ga", 0.5, 0.3335, 0.0552], ["Ga", 0.6661, 0.6657, 0.0552], ["Ga", 0.8341, 0.0005, 0.0554], ["Ga", 0.6671, 0.1671, 0.0555], ["Ga", 0.8331, 0.4997, 0.0549], ["Ga", 0.9996, 0.8325, 0.0553], ["Ga", 0.0001, 0.3323, 0.055], ["N", 0.0, 0.5, 0.069], ["N", 0.1667, 0.8333, 0.069], ["N", 0.0, 0.0, 0.069], ["N", 0.1667, 0.3333, 0.069], ["N", 0.3333, 0.6667, 0.069], ["N", 0.3333, 0.1667, 0.069], ["N", 0.5, 0.5, 0.069], ["N", 0.6667, 0.8333, 0.069], ["N", 0.5, 0.0, 0.069], ["N", 0.6667, 0.3333, 0.069], ["N", 0.8333, 0.6667, 0.069], ["N", 0.8333, 0.1667, 0.069], ["Ga", 0.0, 0.5, 0.1108], ["Ga", 0.1667, 0.8333, 0.1108], ["Ga", 0.0, 0.0, 0.1108], ["Ga", 0.1667, 0.3333, 0.1108], ["Ga", 0.3333, 0.6667, 0.1108], ["Ga", 0.3333, 0.1667, 0.1108], ["Ga", 0.5, 0.5, 0.1108], ["Ga", 0.6667, 0.8333, 0.1108], ["Ga", 0.5, 0.0, 0.1108], ["Ga", 0.6667, 0.3333, 0.1108], ["Ga", 0.8333, 0.6667, 0.1108], ["Ga", 0.8333, 0.1667, 0.1108], ["N", 0.1667, 0.6667, 0.1244], ["N", 0.3333, 1.0, 0.1244], ["N", 0.1667, 0.1667, 0.1244], ["N", 0.3333, 0.5, 0.1244], ["N", 0.5, 0.8333, 0.1244], ["N", 0.5, 0.3333, 0.1244], ["N", 0.6667, 0.6667, 0.1244], ["N", 0.8333, 1.0, 0.1244], ["N", 0.6667, 0.1667, 0.1244], ["N", 0.8333, 0.5, 0.1244], ["N", 0.0, 0.8333, 0.1244], ["N", 1.0, 0.3333, 0.1244], ["Ga", 0.1667, 0.6667, 0.1662], ["Ga", 0.3333, 1.0, 0.1662], ["Ga", 0.1667, 0.1667, 0.1662], ["Ga", 0.3333, 0.5, 0.1662], ["Ga", 0.5, 0.8333, 0.1662], ["Ga", 0.5, 0.3333, 0.1662], ["Ga", 0.6667, 0.6667, 0.1662], ["Ga", 0.8333, 1.0, 0.1662], ["Ga", 0.6667, 0.1667, 0.1662], ["Ga", 0.8333, 0.5, 0.1662], ["Ga", 0.0, 0.8333, 0.1662], ["Ga", 1.0, 0.3333, 0.1662], ["N", 0.0, 0.5, 0.1798], ["N", 0.1667, 0.8333, 0.1798], ["N", 0.0, 0.0, 0.1798], ["N", 0.1667, 0.3333, 0.1798], ["N", 0.3333, 0.6667, 0.1798], ["N", 0.3333, 0.1667, 0.1798], ["N", 0.5, 0.5, 0.1798], ["N", 0.6667, 0.8333, 0.1798], ["N", 0.5, 0.0, 0.1798], ["N", 0.6667, 0.3333, 0.1798], ["N", 0.8333, 0.6667, 0.1798], ["N", 0.8333, 0.1667, 0.1798], ["Ga", 0.0, 0.5, 0.2216], ["Ga", 0.1667, 0.8333, 0.2216], ["Ga", 0.0, 0.0, 0.2216], ["Ga", 0.1667, 0.3333, 0.2216], ["Ga", 0.3333, 0.6667, 0.2216], ["Ga", 0.3333, 0.1667, 0.2216], ["Ga", 0.5, 0.5, 0.2216], ["Ga", 0.6667, 0.8333, 0.2216], ["Ga", 0.5, 0.0, 0.2216], ["Ga", 0.6667, 0.3333, 0.2216], ["Ga", 0.8333, 0.6667, 0.2216], ["Ga", 0.8333, 0.1667, 0.2216], ["N", 0.1667, 0.6667, 0.2352], ["N", 0.3333, 1.0, 0.2352], ["N", 0.1667, 0.1667, 0.2352], ["N", 0.3333, 0.5, 0.2352], ["N", 0.5, 0.8333, 0.2352], ["N", 0.5, 0.3333, 0.2352], ["N", 0.6667, 0.6667, 0.2352], ["N", 0.8333, 1.0, 0.2352], ["N", 0.6667, 0.1667, 0.2352], ["N", 0.8333, 0.5, 0.2352], ["N", 0.0, 0.8333, 0.2352], ["N", 1.0, 0.3333, 0.2352], ["H", 0.3333, 1.0, 0.257], ["H", 0.1667, 0.1667, 0.257], ["H", 0.3333, 0.5, 0.257], ["H", 0.5, 0.8333, 0.257], ["H", 0.6667, 0.6667, 0.257], ["H", 0.6667, 0.1667, 0.257], ["H", 0.8333, 0.5, 0.257], ["H", 0.0, 0.8333, 0.257], ["H", 1.0, 0.3333, 0.257], ["O", 0.2368, 0.2569, 0.6812], ["O", 0.9415, 0.4114, 0.7411], ["O", 0.3378, 0.4557, 0.9075], ["O", 0.5092, 0.6606, 0.8518], ["O", 0.7928, 0.1308, 0.9611], ["O", 0.8823, 0.9932, 0.6851], ["Ba", 0.4682, 0.6596, 0.6824], ["O", 0.6877, 0.8435, 0.9619], ["O", 0.9046, 0.115, 0.8272], ["O", 0.7955, 0.211, 0.8655], ["Ba", 0.0258, 0.1984, 0.8787], ["O", 0.6695, 0.3698, 0.8492], ["Ti", 0.4938, 0.9805, 0.8864], ["O", 0.7892, 0.4189, 0.7841], ["O", 0.0199, 0.6997, 0.7881], ["Ti", 0.079, 0.8831, 0.7957], ["Ti", 0.0203, 0.1884, 0.6598], ["O", 0.5032, 0.0316, 0.6374], ["Ba", 0.8676, 0.6881, 0.8697], ["Ti", 0.3143, 0.576, 0.7612], ["Ti", 0.4848, 0.8034, 0.8359], ["O", 0.4303, 0.1599, 0.6831], ["O", 0.7685, 0.6687, 0.7361], ["O", 0.9298, 0.4871, 0.8717], ["O", 0.7541, 0.4637, 0.9094], ["O", 0.8435, 0.697, 0.6354], ["O", 0.8636, 0.1691, 0.6398], ["O", 0.7636, 0.9197, 0.7446], ["O", 0.555, 0.45, 0.8024], ["Ti", 0.7374, 0.0887, 0.8326], ["O", 0.2097, 0.6789, 0.9175], ["O", 0.8041, 0.6561, 0.9602], ["O", 0.33, 0.1592, 0.6354], ["O", 0.0027, 0.9654, 0.9613], ["O", 0.0294, 0.9358, 0.7264], ["O", 0.1165, 0.7441, 0.8707], ["Ti", 0.6818, 0.9803, 0.9405], ["Ti", 0.8546, 0.8667, 0.7186], ["Ti", 0.1605, 0.9953, 0.9349], ["O", 0.5346, 0.2157, 0.7675], ["O", 0.066, 0.4208, 0.9092], ["O", 0.1879, 0.8531, 0.6353], ["Ba", 0.7028, 0.1747, 0.6818], ["O", 0.4983, 0.0059, 0.9615], ["Ti", 0.3787, 0.4195, 0.8086], ["O", 0.1885, 0.8541, 0.9617], ["O", 0.6273, 0.8978, 0.8116], ["O", 0.2981, 0.8625, 0.6798], ["Ti", 0.1128, 0.581, 0.8829], ["Ti", 0.2611, 0.8871, 0.8493], ["O", 0.9961, 0.2915, 0.6906], ["Ti", 0.9941, 0.5183, 0.7781], ["Ti", 0.7064, 0.5432, 0.7077], ["Ti", 0.7514, 0.3374, 0.8794], ["O", 0.2679, 0.3235, 0.7803], ["O", 0.7536, 0.7297, 0.6862], ["Ti", 0.3339, 0.334, 0.9352], ["O", 0.1226, 0.9175, 0.8332], ["Ba", 0.9732, 0.1658, 0.7755], ["O", 0.3243, 0.6849, 0.9627], ["O", 0.6086, 0.1618, 0.9067], ["Ti", 0.6663, 0.515, 0.9345], ["Ti", 0.8469, 0.54, 0.6485], ["O", 0.6681, 0.1666, 0.8077], ["Ti", 0.3283, 0.8343, 0.9409], ["Ti", 0.8295, 0.8605, 0.6561], ["Ti", 0.1609, 0.5081, 0.941], ["Ti", 0.504, 0.181, 0.9373], ["Ti", 0.079, 0.4402, 0.7143], ["O", 0.0483, 0.4273, 0.7977], ["O", 0.611, 0.9576, 0.861], ["O", 0.4871, 0.3237, 0.919], ["O", 0.1395, 0.3124, 0.6358], ["O", 0.5681, 0.9195, 0.7029], ["O", 0.6765, 0.8357, 0.6379], ["O", 0.2042, 0.3702, 0.9595], ["O", 0.2086, 0.5216, 0.8604], ["O", 0.4349, 0.171, 0.8164], ["O", 0.8083, 0.9677, 0.9167], ["Ba", 0.3448, 0.2427, 0.7351], ["O", 0.4962, 0.4762, 0.9593], ["O", 0.5019, 0.8816, 0.9183], ["O", 0.9932, 0.0079, 0.6374], ["O", 0.5211, 0.453, 0.6953], ["O", 0.3941, 0.5914, 0.7986], ["O", 0.3208, 0.3652, 0.8465], ["O", 0.0161, 0.5593, 0.6364], ["O", 0.2486, 0.9979, 0.7748], ["O", 0.151, 0.5962, 0.6909], ["O", 0.9457, 0.9187, 0.7898], ["O", 0.3646, 0.8021, 0.867], ["Ti", 0.3562, 0.0206, 0.6559], ["O", 0.4706, 0.7074, 0.7445], ["Ti", 0.3609, 0.5112, 0.8695], ["Ti", 0.4206, 0.0338, 0.7883], ["O", 0.7163, 0.1369, 0.7413], ["O", 0.1852, 0.6265, 0.7575], ["O", 0.707, 0.6755, 0.914], ["O", 0.0265, 0.495, 0.9627], ["O", 0.3286, 0.9924, 0.9205], ["Ti", 0.1937, 0.7043, 0.657], ["Ba", 0.1979, 0.8281, 0.73], ["Ba", 0.6896, 0.7196, 0.7849], ["O", 0.8543, 0.5495, 0.6857], ["O", 0.7032, 0.3715, 0.6377], ["O", 0.637, 0.3152, 0.9607], ["O", 0.1897, 0.1601, 0.9188], ["O", 0.3321, 0.1636, 0.9606], ["O", 0.3171, 0.6767, 0.6379], ["Ti", 0.597, 0.9337, 0.7389], ["O", 0.6784, 0.3731, 0.7228], ["O", 0.0009, 0.8693, 0.9137], ["Ti", 0.7141, 0.2952, 0.753], ["O", 0.4523, 0.944, 0.7583], ["Ti", 0.3966, 0.3084, 0.6651], ["Ti", 0.6079, 0.3095, 0.8116], ["Ti", 0.8418, 0.8336, 0.9354], ["O", 0.4587, 0.4584, 0.639], ["O", 0.3872, 0.0404, 0.8673], ["O", 0.3659, 0.8809, 0.8162], ["O", 0.2283, 0.4373, 0.7311]]}, "structure_after_r2scan": {"lattice_angstrom": [[9.567, 5.524, 0.0], [-9.567, 5.524, 0.0], [0.0, 0.0, 46.883]], "sites_fractional": [["Ga", 0.0032, 0.5041, 0.5967], ["Ga", 0.1668, 0.8349, 0.5963], ["Ga", 0.0019, 0.0026, 0.5985], ["Ga", 0.1659, 0.3342, 0.5979], ["Ga", 0.3329, 0.667, 0.5977], ["Ga", 0.3321, 0.165, 0.5962], ["Ga", 0.4931, 0.4908, 0.6009], ["Ga", 0.6663, 0.8329, 0.5987], ["Ga", 0.5013, 0.002, 0.5983], ["Ga", 0.6674, 0.3331, 0.5982], ["Ga", 0.833, 0.6724, 0.5958], ["Ga", 0.8378, 0.1661, 0.6008], ["N", 0.1685, 0.6684, 0.5835], ["N", 0.3353, 0.9998, 0.5834], ["N", 0.1663, 0.1678, 0.5841], ["N", 0.3332, 0.5005, 0.5851], ["N", 0.5008, 0.8344, 0.5854], ["N", 0.5014, 0.3319, 0.5846], ["N", 0.6593, 0.6616, 0.5854], ["N", 0.8329, 0.9992, 0.5848], ["N", 0.6713, 0.1677, 0.5859], ["N", 0.8343, 0.5032, 0.5845], ["N", 0.0013, 0.8371, 0.5838], ["N", 0.9984, 0.3351, 0.5849], ["Ga", 0.1671, 0.6669, 0.5424], ["Ga", 0.334, 0.0001, 0.5425], ["Ga", 0.1662, 0.1666, 0.5428], ["Ga", 0.3336, 0.4999, 0.5434], ["Ga", 0.5003, 0.8337, 0.5434], ["Ga", 0.5006, 0.3339, 0.5431], ["Ga", 0.6644, 0.6655, 0.5435], ["Ga", 0.8333, 0.0002, 0.5435], ["Ga", 0.668, 0.1669, 0.5438], ["Ga", 0.8333, 0.5002, 0.5429], ["Ga", 0.0005, 0.8346, 0.5425], ["Ga", 0.9993, 0.3329, 0.5433], ["N", 0.0, 0.5, 0.5294], ["N", 0.1667, 0.8333, 0.5294], ["N", 0.0, 0.0, 0.5294], ["N", 0.1667, 0.3333, 0.5294], ["N", 0.3333, 0.6667, 0.5294], ["N", 0.3333, 0.1667, 0.5294], ["N", 0.5, 0.5, 0.5294], ["N", 0.6667, 0.8333, 0.5294], ["N", 0.5, 0.0, 0.5294], ["N", 0.6667, 0.3333, 0.5294], ["N", 0.8333, 0.6667, 0.5294], ["N", 0.8333, 0.1667, 0.5294], ["Ga", 0.0, 0.5, 0.4877], ["Ga", 0.1667, 0.8333, 0.4877], ["Ga", 0.0, 0.0, 0.4877], ["Ga", 0.1667, 0.3333, 0.4877], ["Ga", 0.3333, 0.6667, 0.4877], ["Ga", 0.3333, 0.1667, 0.4877], ["Ga", 0.5, 0.5, 0.4877], ["Ga", 0.6667, 0.8333, 0.4877], ["Ga", 0.5, 0.0, 0.4877], ["Ga", 0.6667, 0.3333, 0.4877], ["Ga", 0.8333, 0.6667, 0.4877], ["Ga", 0.8333, 0.1667, 0.4877], ["N", 0.1667, 0.6667, 0.474], ["N", 0.3333, 1.0, 0.474], ["N", 0.1667, 0.1667, 0.474], ["N", 0.3333, 0.5, 0.474], ["N", 0.5, 0.8333, 0.474], ["N", 0.5, 0.3333, 0.474], ["N", 0.6667, 0.6667, 0.474], ["N", 0.8333, 1.0, 0.474], ["N", 0.6667, 0.1667, 0.474], ["N", 0.8333, 0.5, 0.474], ["N", 0.0, 0.8333, 0.474], ["N", 1.0, 0.3333, 0.474], ["Ga", 0.1667, 0.6667, 0.4323], ["Ga", 0.3333, 1.0, 0.4323], ["Ga", 0.1667, 0.1667, 0.4323], ["Ga", 0.3333, 0.5, 0.4323], ["Ga", 0.5, 0.8333, 0.4323], ["Ga", 0.5, 0.3333, 0.4323], ["Ga", 0.6667, 0.6667, 0.4323], ["Ga", 0.8333, 1.0, 0.4323], ["Ga", 0.6667, 0.1667, 0.4323], ["Ga", 0.8333, 0.5, 0.4323], ["Ga", 0.0, 0.8333, 0.4323], ["Ga", 1.0, 0.3333, 0.4323], ["N", 0.0, 0.5, 0.4186], ["N", 0.1667, 0.8333, 0.4186], ["N", 0.0, 0.0, 0.4186], ["N", 0.1667, 0.3333, 0.4186], ["N", 0.3333, 0.6667, 0.4186], ["N", 0.3333, 0.1667, 0.4186], ["N", 0.5, 0.5, 0.4186], ["N", 0.6667, 0.8333, 0.4186], ["N", 0.5, 0.0, 0.4186], ["N", 0.6667, 0.3333, 0.4186], ["N", 0.8333, 0.6667, 0.4186], ["N", 0.8333, 0.1667, 0.4186], ["Ga", 0.0, 0.5, 0.3769], ["Ga", 0.1667, 0.8333, 0.3769], ["Ga", 0.0, 0.0, 0.3769], ["Ga", 0.1667, 0.3333, 0.3769], ["Ga", 0.3333, 0.6667, 0.3769], ["Ga", 0.3333, 0.1667, 0.3769], ["Ga", 0.5, 0.5, 0.3769], ["Ga", 0.6667, 0.8333, 0.3769], ["Ga", 0.5, 0.0, 0.3769], ["Ga", 0.6667, 0.3333, 0.3769], ["Ga", 0.8333, 0.6667, 0.3769], ["Ga", 0.8333, 0.1667, 0.3769], ["N", 0.1667, 0.6667, 0.3632], ["N", 0.3333, 1.0, 0.3632], ["N", 0.1667, 0.1667, 0.3632], ["N", 0.3333, 0.5, 0.3632], ["N", 0.5, 0.8333, 0.3632], ["N", 0.5, 0.3333, 0.3632], ["N", 0.6667, 0.6667, 0.3632], ["N", 0.8333, 1.0, 0.3632], ["N", 0.6667, 0.1667, 0.3632], ["N", 0.8333, 0.5, 0.3632], ["N", 0.0, 0.8333, 0.3632], ["N", 1.0, 0.3333, 0.3632], ["H", 0.3333, 1.0, 0.3415], ["H", 0.1667, 0.1667, 0.3415], ["H", 0.3333, 0.5, 0.3415], ["H", 0.5, 0.8333, 0.3415], ["H", 0.6667, 0.6667, 0.3415], ["H", 0.6667, 0.1667, 0.3415], ["H", 0.8333, 0.5, 0.3415], ["H", 0.0, 0.8333, 0.3415], ["H", 1.0, 0.3333, 0.3415], ["Ga", 0.0009, 0.4991, 0.0016], ["Ga", 0.1664, 0.833, 0.0009], ["Ga", 0.0001, 0.9967, 0.0002], ["Ga", 0.1691, 0.3357, 0.9989], ["Ga", 0.3342, 0.6686, 0.0023], ["Ga", 0.3345, 0.1659, 0.0006], ["Ga", 0.4985, 0.498, 0.9987], ["Ga", 0.6682, 0.8323, 0.0013], ["Ga", 0.5007, 0.0037, 0.0014], ["Ga", 0.6647, 0.3314, 0.0003], ["Ga", 0.8311, 0.6643, 0.9996], ["Ga", 0.83, 0.1632, 0.9989], ["N", 0.1661, 0.6674, 0.0149], ["N", 0.3324, 0.9999, 0.0148], ["N", 0.1664, 0.1671, 0.0127], ["N", 0.3347, 0.5008, 0.0137], ["N", 0.5031, 0.8364, 0.014], ["N", 0.4993, 0.3334, 0.0141], ["N", 0.6642, 0.6638, 0.0136], ["N", 0.8356, 0.9998, 0.0137], ["N", 0.6684, 0.1685, 0.0143], ["N", 0.8324, 0.4985, 0.0131], ["N", 0.9978, 0.8291, 0.0139], ["N", 0.9991, 0.3286, 0.013], ["Ga", 0.1665, 0.6672, 0.0559], ["Ga", 0.3332, 0.0002, 0.0558], ["Ga", 0.1667, 0.167, 0.0548], ["Ga", 0.3339, 0.4997, 0.0552], ["Ga", 0.5007, 0.8341, 0.0556], ["Ga", 0.4999, 0.3336, 0.0553], ["Ga", 0.6659, 0.6657, 0.0551], ["Ga", 0.834, 0.0005, 0.0552], ["Ga", 0.6673, 0.1673, 0.0555], ["Ga", 0.8329, 0.4999, 0.0551], ["Ga", 0.9995, 0.8325, 0.0553], ["Ga", 0.9999, 0.3319, 0.0549], ["N", 0.0, 0.5, 0.069], ["N", 0.1667, 0.8333, 0.069], ["N", 0.0, 0.0, 0.069], ["N", 0.1667, 0.3333, 0.069], ["N", 0.3333, 0.6667, 0.069], ["N", 0.3333, 0.1667, 0.069], ["N", 0.5, 0.5, 0.069], ["N", 0.6667, 0.8333, 0.069], ["N", 0.5, 0.0, 0.069], ["N", 0.6667, 0.3333, 0.069], ["N", 0.8333, 0.6667, 0.069], ["N", 0.8333, 0.1667, 0.069], ["Ga", 0.0, 0.5, 0.1108], ["Ga", 0.1667, 0.8333, 0.1108], ["Ga", 0.0, 0.0, 0.1108], ["Ga", 0.1667, 0.3333, 0.1108], ["Ga", 0.3333, 0.6667, 0.1108], ["Ga", 0.3333, 0.1667, 0.1108], ["Ga", 0.5, 0.5, 0.1108], ["Ga", 0.6667, 0.8333, 0.1108], ["Ga", 0.5, 0.0, 0.1108], ["Ga", 0.6667, 0.3333, 0.1108], ["Ga", 0.8333, 0.6667, 0.1108], ["Ga", 0.8333, 0.1667, 0.1108], ["N", 0.1667, 0.6667, 0.1244], ["N", 0.3333, 1.0, 0.1244], ["N", 0.1667, 0.1667, 0.1244], ["N", 0.3333, 0.5, 0.1244], ["N", 0.5, 0.8333, 0.1244], ["N", 0.5, 0.3333, 0.1244], ["N", 0.6667, 0.6667, 0.1244], ["N", 0.8333, 1.0, 0.1244], ["N", 0.6667, 0.1667, 0.1244], ["N", 0.8333, 0.5, 0.1244], ["N", 0.0, 0.8333, 0.1244], ["N", 1.0, 0.3333, 0.1244], ["Ga", 0.1667, 0.6667, 0.1662], ["Ga", 0.3333, 1.0, 0.1662], ["Ga", 0.1667, 0.1667, 0.1662], ["Ga", 0.3333, 0.5, 0.1662], ["Ga", 0.5, 0.8333, 0.1662], ["Ga", 0.5, 0.3333, 0.1662], ["Ga", 0.6667, 0.6667, 0.1662], ["Ga", 0.8333, 1.0, 0.1662], ["Ga", 0.6667, 0.1667, 0.1662], ["Ga", 0.8333, 0.5, 0.1662], ["Ga", 0.0, 0.8333, 0.1662], ["Ga", 1.0, 0.3333, 0.1662], ["N", 0.0, 0.5, 0.1798], ["N", 0.1667, 0.8333, 0.1798], ["N", 0.0, 0.0, 0.1798], ["N", 0.1667, 0.3333, 0.1798], ["N", 0.3333, 0.6667, 0.1798], ["N", 0.3333, 0.1667, 0.1798], ["N", 0.5, 0.5, 0.1798], ["N", 0.6667, 0.8333, 0.1798], ["N", 0.5, 0.0, 0.1798], ["N", 0.6667, 0.3333, 0.1798], ["N", 0.8333, 0.6667, 0.1798], ["N", 0.8333, 0.1667, 0.1798], ["Ga", 0.0, 0.5, 0.2216], ["Ga", 0.1667, 0.8333, 0.2216], ["Ga", 0.0, 0.0, 0.2216], ["Ga", 0.1667, 0.3333, 0.2216], ["Ga", 0.3333, 0.6667, 0.2216], ["Ga", 0.3333, 0.1667, 0.2216], ["Ga", 0.5, 0.5, 0.2216], ["Ga", 0.6667, 0.8333, 0.2216], ["Ga", 0.5, 0.0, 0.2216], ["Ga", 0.6667, 0.3333, 0.2216], ["Ga", 0.8333, 0.6667, 0.2216], ["Ga", 0.8333, 0.1667, 0.2216], ["N", 0.1667, 0.6667, 0.2352], ["N", 0.3333, 1.0, 0.2352], ["N", 0.1667, 0.1667, 0.2352], ["N", 0.3333, 0.5, 0.2352], ["N", 0.5, 0.8333, 0.2352], ["N", 0.5, 0.3333, 0.2352], ["N", 0.6667, 0.6667, 0.2352], ["N", 0.8333, 1.0, 0.2352], ["N", 0.6667, 0.1667, 0.2352], ["N", 0.8333, 0.5, 0.2352], ["N", 0.0, 0.8333, 0.2352], ["N", 1.0, 0.3333, 0.2352], ["H", 0.3333, 1.0, 0.257], ["H", 0.1667, 0.1667, 0.257], ["H", 0.3333, 0.5, 0.257], ["H", 0.5, 0.8333, 0.257], ["H", 0.6667, 0.6667, 0.257], ["H", 0.6667, 0.1667, 0.257], ["H", 0.8333, 0.5, 0.257], ["H", 0.0, 0.8333, 0.257], ["H", 1.0, 0.3333, 0.257], ["O", 0.2173, 0.2262, 0.6798], ["O", 0.9206, 0.3774, 0.739], ["O", 0.3323, 0.4476, 0.9056], ["O", 0.4912, 0.6558, 0.8499], ["O", 0.7894, 0.1266, 0.9606], ["O", 0.8705, 0.9683, 0.6867], ["Ba", 0.4641, 0.6447, 0.6802], ["O", 0.6845, 0.8397, 0.9615], ["O", 0.9018, 0.0861, 0.8332], ["O", 0.8067, 0.2089, 0.8695], ["Ba", 0.0299, 0.1924, 0.8818], ["O", 0.6661, 0.3526, 0.8486], ["Ti", 0.4614, 0.9835, 0.8888], ["O", 0.7774, 0.4036, 0.781], ["O", 0.0176, 0.6795, 0.7818], ["Ti", 0.0584, 0.8543, 0.7926], ["Ti", 0.0221, 0.1799, 0.6595], ["O", 0.4969, 0.0155, 0.6377], ["Ba", 0.8584, 0.682, 0.8688], ["Ti", 0.3049, 0.5516, 0.7564], ["Ti", 0.4807, 0.8158, 0.8394], ["O", 0.4182, 0.1423, 0.6828], ["O", 0.7332, 0.6343, 0.7365], ["O", 0.9243, 0.4837, 0.8709], ["O", 0.7524, 0.4579, 0.9095], ["O", 0.8419, 0.6858, 0.6358], ["O", 0.8614, 0.1587, 0.6396], ["O", 0.7461, 0.8913, 0.7453], ["O", 0.5332, 0.4021, 0.8011], ["Ti", 0.7439, 0.0855, 0.8365], ["O", 0.2051, 0.6745, 0.9185], ["O", 0.8036, 0.6551, 0.9604], ["O", 0.3231, 0.1417, 0.6348], ["O", 0.0018, 0.9645, 0.9613], ["O", 0.0048, 0.8875, 0.7271], ["O", 0.1026, 0.737, 0.8736], ["Ti", 0.6808, 0.9763, 0.9394], ["Ti", 0.8334, 0.833, 0.7192], ["Ti", 0.1517, 0.9885, 0.9358], ["O", 0.5271, 0.1788, 0.7678], ["O", 0.0591, 0.4185, 0.9101], ["O", 0.1816, 0.8384, 0.6353], ["Ba", 0.6978, 0.157, 0.6808], ["O", 0.4958, 0.0135, 0.9622], ["Ti", 0.3523, 0.3605, 0.8068], ["O", 0.1873, 0.8548, 0.9617], ["O", 0.6251, 0.8965, 0.8148], ["O", 0.2896, 0.8444, 0.6796], ["Ti", 0.1034, 0.5717, 0.8841], ["Ti", 0.2386, 0.8656, 0.8497], ["O", 0.9912, 0.2726, 0.6908], ["Ti", 0.9801, 0.4922, 0.7748], ["Ti", 0.6864, 0.5159, 0.7074], ["Ti", 0.7502, 0.3302, 0.8798], ["O", 0.2313, 0.2317, 0.7843], ["O", 0.7424, 0.7049, 0.6858], ["Ti", 0.3349, 0.3343, 0.9345], ["O", 0.0934, 0.873, 0.8303], ["Ba", 0.947, 0.1323, 0.7791], ["O", 0.3228, 0.682, 0.9634], ["O", 0.597, 0.1627, 0.9061], ["Ti", 0.6643, 0.5061, 0.935], ["Ti", 0.8409, 0.5268, 0.6492], ["O", 0.7179, 0.1819, 0.8084], ["Ti", 0.3262, 0.8276, 0.9411], ["Ti", 0.8256, 0.8472, 0.657], ["Ti", 0.1565, 0.5063, 0.942], ["Ti", 0.5021, 0.1772, 0.9393], ["Ti", 0.0728, 0.4212, 0.7148], ["O", 0.0346, 0.4054, 0.7956], ["O", 0.5906, 0.9739, 0.8626], ["O", 0.4872, 0.3241, 0.9197], ["O", 0.1377, 0.3109, 0.6361], ["O", 0.5602, 0.9004, 0.7011], ["O", 0.6735, 0.8241, 0.6383], ["O", 0.2024, 0.3702, 0.9594], ["O", 0.1958, 0.5123, 0.8603], ["O", 0.4519, 0.1298, 0.8178], ["O", 0.8052, 0.9615, 0.9162], ["Ba", 0.3386, 0.2187, 0.7351], ["O", 0.4938, 0.4753, 0.9594], ["O", 0.4972, 0.8828, 0.9194], ["O", 0.9889, 0.9977, 0.638], ["O", 0.503, 0.429, 0.6946], ["O", 0.3664, 0.5215, 0.7907], ["O", 0.3077, 0.3492, 0.8459], ["O", 0.0096, 0.5461, 0.6365], ["O", 0.2363, 0.9729, 0.7737], ["O", 0.1451, 0.5728, 0.6898], ["O", 0.9158, 0.878, 0.7893], ["O", 0.3503, 0.7993, 0.8701], ["Ti", 0.3479, 0.0025, 0.6557], ["O", 0.4615, 0.6842, 0.7409], ["Ti", 0.3488, 0.5007, 0.8671], ["Ti", 0.4021, 0.0003, 0.7875], ["O", 0.7019, 0.1102, 0.7398], ["O", 0.1598, 0.5827, 0.7503], ["O", 0.7046, 0.6693, 0.9144], ["O", 0.0219, 0.4945, 0.9632], ["O", 0.3294, 0.9873, 0.9204], ["Ti", 0.1878, 0.6875, 0.6568], ["Ba", 0.187, 0.8022, 0.7293], ["Ba", 0.6554, 0.6892, 0.7865], ["O", 0.8424, 0.5269, 0.6865], ["O", 0.6968, 0.3612, 0.6375], ["O", 0.6397, 0.3204, 0.961], ["O", 0.1909, 0.1569, 0.9198], ["O", 0.3347, 0.1623, 0.9609], ["O", 0.3136, 0.6653, 0.6373], ["Ti", 0.5874, 0.9121, 0.7374], ["O", 0.6545, 0.343, 0.722], ["O", 0.9972, 0.8659, 0.9139], ["Ti", 0.7025, 0.2708, 0.7515], ["O", 0.4389, 0.9073, 0.7589], ["Ti", 0.3822, 0.2869, 0.6646], ["Ti", 0.6143, 0.2846, 0.8112], ["Ti", 0.8347, 0.824, 0.9353], ["O", 0.4483, 0.4393, 0.6385], ["O", 0.3477, 0.0268, 0.8673], ["O", 0.3489, 0.852, 0.8172], ["O", 0.2222, 0.404, 0.7302]]}, "definitions": "The barrier for holes is the channel's valence edge less the insulator's, and that for electrons is the insulator's conduction edge less the channel's. By our own rule, the glass's valence edge passes over one filled level for every 20 anions, which in oxides usually puts it 0.2 to 0.7 eV under the highest, and with nitrogen can put it further. Its conduction edge passes over up to as many empty levels that are spread over fewer than ten atoms.", "run_times": ["r²SCAN and HSE06 on the channel's crystal (4 atoms): 11 s on 16 vCPUs (Intel Xeon).", "melt, quench and vibrations of the glass with PET-MAD, 6 runs (98 atoms): 1,739 to 1,841 s each on 4 vCPUs (AMD EPYC).", "r²SCAN relaxation of the glass in the DFT code, 6 runs (98 atoms): 158 to 396 s each on 16 vCPUs (AMD EPYC).", "levels of the glass in the DFT code, once with HSE06 and twice with dielectric-dependent PBE0, 6 runs (98 atoms): 265 to 451 s each on 16 vCPUs (AMD EPYC, Intel Xeon).", "melt and quench of the insulator on the channel with PET-MAD, 10 runs (289 atoms): 745 to 2,217 s each on 16 vCPUs (AMD EPYC, Intel Xeon).", "r²SCAN relaxation of the stack in the DFT code, 10 runs (379 atoms): 471 to 1,445 s each on 16 vCPUs (AMD EPYC)."]}